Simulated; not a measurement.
{"kind": "the pinning of a ferroelectric domain wall by a point defect", "material": "Hf₀.₅Zr₀.₅O₂ (ordered, in planes that alternate along c)", "phase": "the polar orthorhombic phase (Pca2₁), with its long axis a, its polar and spacer layers of oxygen stacked along b, and its polar axis c. Its non-polar parent is taken as the cubic fluorite", "condition": "on its own relaxed lattice", "wall": "180° wall on (010), with the tetragonal pattern reversed and the polar layers in register, which is locally Pbca", "domains": "B is A under the operation (a,b,−c) about a cation's site of the cubic fluorite. The tetragonal pattern is the oxygen columns' alternating shift along a.", "route": "As the wall moves, the threefold oxygens pass through the cations' plane, into the next tetrahedron along c. A layer that is half switched shears towards the monoclinic phase, and isn't counted as a form of this wall.", "defect": "Ba in place of Hf, with a charge of −2", "site": "at (0, 0, 0) of the non-polar parent's cell", "method": "Plane-wave PAW DFT at 0 K, with no applied field and no zero-point energy, in our DFT code, whose builds are named with the runs below. The main method is r²SCAN+rVV10, on whose forces the structures were relaxed. The periodic cell has 168 sites and two walls, and is 35 Å long. Its vectors are held at the clean cell's, midway through a step. The defect repeats every 7.3 Å along the wall, one to 53 Å², and every energy is for that area. A uniform background balances its charge, with no correction. Its images make a charged sheet, whose field can attract a wall that is more polarisable than a domain. One wall was put at 4 places, 5.0 Å apart. At each, the defect began on its own site, wherever the switching had carried that, and its diffusion wasn't searched. Deep in a domain the defect lies 11.3 Å or more from either wall. Each time DFT relaxed it, the learned potential PET-MAD then relaxed 11 shaken copies, and DFT tried the lowest other forms that it found, and those from the wall's other places, if any. PET-MAD also relaxed up to 12 starts each time with one nearby oxygen moved by about 1 Å. DFT tried up to three low forms from those, and any like forms from the other places, short of a hop, which lowered none of the structures. A wall's stated distance leaves out any slide or lean of under a fifth of a step. At its lowest place, the host's moves and any empty site count from a clean cell whose wall lies only about there, which can shift them by 0.1 Å or more. A climbing elastic band joins each place to the next. It began on the clean wall's path, and on another too where PET-MAD found a lower one from other orders of the moving rows. The values in r²SCAN, PBEsol, LDA and HSE06 are single points on the main method's structures, stretched to each one's own lattice, which tend to agree better than separate relaxations would. Our DFT code's energies are on a shifted 2×2×1 k-mesh, at a cutoff of 540 eV (510 in HSE06). Its search for lower electronic states was on for each of those points, which were closed shells, without spin.", "numerical_checks": "For 55 cases in AlN, GaN and ZnO, a cell of 1.5 or 2 times the area, with longer columns, changed 54 bindings by 0.012 eV on average (7% of their mean size, and 0.15 eV at most, though some under 0.04 eV rose by half or more), and one by 0.22 eV, or 46% (GaN's N vacancy with a charge of +3, which took another form in the wider cell). But the barrier through the defect, less the clean wall's, fell in 46 of the 47 that have one, on average by about 100% of its mean size, and in nine enough to change its sign. For three defects in PbTiO₃, at 2.25 times the area, those two changes were 27% and 87%. For six at HfO₂'s Pbca wall, at twice the area, they were 7% and 104%, and for a charged vacancy the second changed sign. At another of HfO₂'s (010) walls three bindings fell by 8 to 38%, most for a charged vacancy that had held the wall partway through a step. So barriers, and such bindings, hold only for the cell that is named. Other walls of fluorites, and the niobates, hadn't been compared so. In 16 cases VASP's bindings on the same structures differed by 4% on average. Three times as many shaken copies changed none of 15 defects in AlN, HfO₂ and PbTiO₃ by over 1 meV, but shakes can miss a lower form altogether. Only fluorites can have had such starts, and the method says if they did. ", "series": ["The 180° wall on (010), with the tetragonal pattern reversed and the polar layers in register, which is locally Pbca, moving so that the threefold oxygens pass through the cations' plane, into the next tetrahedron along c, in Hf₀.₅Zr₀.₅O₂ (ordered, in planes that alternate along c), on its own relaxed lattice, with a defect at (0, 0, 0) of the non-polar parent's cell, in a supercell of 168 sites, changing the defect", "The 180° wall on (010), with the tetragonal pattern reversed and the polar layers in register, which is locally Pbca, moving so that the threefold oxygens pass through the cations' plane, into the next tetrahedron along c, with Ba in place of a cation, with a charge of −2, at (0, 0, 0) of the non-polar parent's cell, in a supercell of 168 sites, changing the crystal"], "lab_check": "No measured wall energy, barrier or binding energy was found for HfO₂ or ZrO₂, so these values are unchecked. Of the first twelve 180° walls calculated in Hf₀.₅Zr₀.₅O₂, the main method's lowest is the one that is locally Pbca, which is the one that has been imaged (PMC8814215). That is a weak test, since earlier calculations agree. A preprint's line scans find more La at two of HfO₂'s walls than in the domains (arXiv:2603.15041), and our mark, set beforehand, was that La paired with a vacancy binds by over 0.05 eV at more than half of the walls. It does so at four of the six that were calculated, one of them by only 0.07 eV, and the other two give no binding, since the vacancy hops. That too is weak, as it tests only a sign, and our rule for telling a hop was settled after those runs.", "frame": "The wall lies in the xy plane, with the domain A above it and B below, and a step moves it upwards, so that B grows. From the non-polar parent, A's cations are shifted against its anions towards +x, and B's towards −x, and at a 90° wall both towards +z as well. A row is a line of atoms along x.", "meanings": "The binding energy is how far the lowest of the wall's places lies below the defect deep in the domain that it prefers. It's about zero or negative for a defect that repels the wall. The highest climb is the largest rise from any place to a later one as the wall passes, where steps beyond those calculated are taken to have the clean barrier.", "binding_energy_eV": {"r²SCAN+rVV10": 0.167, "r²SCAN": 0.172, "PBEsol": 0.158, "LDA": 0.153, "HSE06": 0.181}, "energy_deep_in_B_less_that_deep_in_A_eV": {"r²SCAN+rVV10": 0.0, "r²SCAN": 0.0, "PBEsol": 0.0, "LDA": 0.0, "HSE06": 0.0}, "clean_wall's_barrier_eV": {"r²SCAN+rVV10": 0.743, "r²SCAN": 0.774, "PBEsol": 0.729, "LDA": 0.766, "HSE06": 0.849}, "barrier_of_the_step_through_the_defect_upwards_and_downwards_eV": {"r²SCAN+rVV10": [0.758, 0.612], "r²SCAN": [0.809, 0.675], "PBEsol": [0.736, 0.6], "LDA": [0.716, 0.577], "HSE06": [0.875, 0.743]}, "highest_climb_to_pass_the_defect_upwards_and_downwards_eV": {"r²SCAN+rVV10": [1.055, 0.909], "r²SCAN": [1.08, 0.945], "PBEsol": [1.027, 0.887], "LDA": [1.065, 0.919], "HSE06": [1.162, 1.03]}, "agreement": "The methods agree on the sign of the defect's binding energy to the wall, and span 15% of the largest value. The methods agree on the sign of the barrier of the step through the defect, as the mean of its two directions, less the clean wall's, and span 73% of the largest value. The methods agree on the sign of the highest climb to pass the defect, in the harder direction, less the clean wall's barrier, and span 5% of the largest value.", "as_the_wall_passes": {"states": ["defect deep in A", "wall 8.8 Å below the defect", "top of band 1", "wall 3.8 Å below the defect", "top of band 2", "wall 1.2 Å above the defect", "top of band 3", "wall 6.3 Å above the defect", "defect deep in B"], "energies_eV": {"r²SCAN+rVV10": [0.0, -0.017, 0.526, -0.167, 0.591, -0.021, 0.888, 0.014, 0.0], "r²SCAN": [0.0, -0.019, 0.558, -0.172, 0.638, -0.038, 0.909, 0.011, 0.0], "PBEsol": [0.0, -0.014, 0.53, -0.158, 0.578, -0.022, 0.869, 0.013, 0.0], "LDA": [0.0, -0.011, 0.561, -0.153, 0.563, -0.013, 0.913, 0.015, 0.0], "HSE06": [0.0, -0.02, 0.63, -0.181, 0.693, -0.049, 0.981, 0.01, 0.0]}}, "in_r²SCAN+rVV10": {"clean_wall_energy_mJ_per_m2": -31, "single_domain": {"lattice_Å": {"a": 5.251, "b": 5.039, "c": 5.063}, "change_of_polarisation_as_the_wall_passes_by_Berry_phases_µC_per_cm2": 134.4}, "deep_in_A": {"Ba in place of Hf": {"distances_to_the_nearest_counter_ions_Å": [2.34, 2.42, 2.5, 2.52, 2.59, 2.59, 2.6, 3.03], "Bader_charge": 1.53}, "furthest_move_of_a_host_atom": "O, by 0.54 Å"}, "deep_in_B": {"Ba in place of Hf": {"distances_to_the_nearest_counter_ions_Å": [2.34, 2.42, 2.5, 2.52, 2.59, 2.59, 2.6, 3.03], "Bader_charge": 1.53}, "furthest_move_of_a_host_atom": "O, by 0.54 Å"}, "at_the_lowest_of_the_wall's_places": {"Ba in place of Hf": {"distances_to_the_nearest_counter_ions_Å": [2.36, 2.42, 2.5, 2.51, 2.6, 2.6, 2.62, 3.05], "Bader_charge": 1.53}, "furthest_move_of_a_host_atom": "O, by 0.59 Å"}}, "from_the_last_filled_level_to_the_first_empty_one_on_the_k-mesh_deep_in_A_deep_in_B_and_at_the_lowest_place_eV": {"about": "The charged sheet bends the bands across this cell, which can narrow these by 1 eV or more, and in a squat cell its images can widen them. So they're neither the crystal's gap nor a lone defect's level.", "r²SCAN+rVV10": [3.55, 3.56, 3.58], "HSE06": [4.55, 4.56, 4.58], "with_the_walls_and_no_defect": {"r²SCAN+rVV10": 4.6, "HSE06": 5.72}}, "structure_in_r²SCAN+rVV10": {"about": "The atoms within 3.9 Å of the defect at the lowest of the wall's places, in Å from it.", "atoms": ["Ba 0.000 0.000 0.000", "O 0.716 -0.673 -2.142", "O -1.393 -1.447 1.347", "O 0.803 2.179 -0.928", "O 1.360 -1.580 1.402", "O -1.374 1.434 1.677", "O 1.361 1.385 1.736", "O -2.439 0.613 -0.745", "O -1.795 -1.894 -1.573", "O 0.470 -3.127 -0.740", "O 3.125 0.616 -0.808", "Zr 2.542 2.430 0.197", "Zr -2.573 2.419 0.224", "Zr 2.531 -0.194 2.521", "Zr -2.557 -0.193 2.521", "Hf 0.005 -2.486 -2.618", "Hf -0.040 -2.545 2.564", "Zr -2.599 -0.216 -2.541", "Zr 2.619 -0.243 -2.572", "O 0.665 -0.732 3.581", "Hf -0.001 2.779 2.485", "Zr 2.490 -2.832 0.224", "Zr -2.521 -2.821 0.197", "Hf 0.004 2.782 -2.587", "O -1.220 1.194 -3.464"]}, "run_times": ["r²SCAN+rVV10 relaxation of the unit cell in our DFT code, with starts or steps proposed by the learned potential PET-MAD, and its Berry phases (12 atoms): 55 s on 8 vCPUs (AMD EPYC).", "r²SCAN+rVV10 relaxations and elastic bands of a clean wall in our DFT code, with starts or steps proposed by the learned potential PET-MAD (84 atoms): 2,424 s on 8 vCPUs (AMD EPYC).", "r²SCAN+rVV10 single points in our DFT code, with a search for lower electronic states (84 atoms): 437 s on 8 vCPUs (AMD EPYC).", "r²SCAN+rVV10 relaxations and elastic bands of the clean wall in the defect's cell, in our DFT code, with starts or steps proposed by the learned potential PET-MAD (168 atoms): 2,375 s on 16 vCPUs (AMD EPYC).", "r²SCAN+rVV10 relaxations of the defect with the wall at one place, in our DFT code, with starts or steps proposed by the learned potential PET-MAD, 6 runs (168 atoms): 269 to 537 s each on 16 vCPUs (AMD EPYC, Intel Xeon).", "r²SCAN+rVV10 relaxations in our DFT code, where the defect's forms at the wall's places differed, from each other's: 6 s on 16 vCPUs (AMD EPYC).", "a search by the learned potential PET-MAD for forms of the defect with one anion moved far, and r²SCAN+rVV10 relaxations in our DFT code of any low ones, 6 runs: 106 to 180 s each on 16 vCPUs (AMD EPYC, Intel Xeon).", "r²SCAN+rVV10 elastic bands of one step of the wall, in our DFT code, with starts or steps proposed by the learned potential PET-MAD, 3 runs (168 atoms): 1,034 to 1,751 s each on 16 vCPUs (AMD EPYC, Intel Xeon).", "r²SCAN+rVV10 single points in our DFT code, with a search for lower electronic states, 2 runs (168 atoms): 890 to 1,629 s each on 16 vCPUs (AMD EPYC).", "r²SCAN relaxation of the unit cell in our DFT code, with starts or steps proposed by the learned potential PET-MAD, and its Berry phases (12 atoms): 61 s on 8 vCPUs (AMD EPYC).", "r²SCAN single points in our DFT code, with a search for lower electronic states, 2 runs (168 atoms): 510 to 1,367 s each on 16 vCPUs (AMD EPYC, Intel Xeon).", "PBEsol relaxation of the unit cell in our DFT code, with starts or steps proposed by the learned potential PET-MAD, and its Berry phases (12 atoms): 62 s on 8 vCPUs (AMD EPYC).", "PBEsol single points in our DFT code, with a search for lower electronic states, 2 runs (168 atoms): 117 to 679 s each on 16 vCPUs (AMD EPYC, Intel Xeon).", "LDA relaxation of the unit cell in our DFT code, with starts or steps proposed by the learned potential PET-MAD, and its Berry phases (12 atoms): 55 s on 8 vCPUs (AMD EPYC).", "LDA single points in our DFT code, with a search for lower electronic states, 2 runs (168 atoms): 130 to 242 s each on 16 vCPUs (AMD EPYC).", "HSE06 relaxation of the unit cell in our DFT code, with starts or steps proposed by the learned potential PET-MAD (12 atoms): 60 s on 8 vCPUs (AMD EPYC).", "HSE06 single points in our DFT code, with a search for lower electronic states (168 atoms): 93 s on one H200.", "HSE06 single points in our DFT code, with a search for lower electronic states (168 atoms): 9,217 s on 16 vCPUs (AMD EPYC)."]}